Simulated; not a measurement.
{"material": "amorphous Zr₅₈Hf₁₅Sc₁₄Ta₁₃ oxide", "nominal_atomic_percent": {"Hf": 5.01, "O": 66.61, "Sc": 4.67, "Ta": 4.34, "Zr": 19.37}, "how_its_cells_were_made": "The learned potential PET-MAD-S 1.6 cooled 6 melts of about 99 atoms (starting temperature 3600 to 4100 K) at 78 to 90 K/ps, with its pressure corrected to DFT's, to 45% of their starting temperature, and then to 300 K in a few ps. VASP, in r²SCAN+rVV10 without spin, then relaxed each glass's atoms and volume at 0 K. Springs kept the hot anions from pairing. So fast a quench leaves more disorder than a real glass has, and the composition may really crystallise or unmix.", "cell": "Number 1 of 6. One cell's values scatter about the glass's.", "atoms_in_the_cell": {"Hf": 5, "O": 64, "Sc": 4, "Ta": 4, "Zr": 19}, "structure": {"method": "A learned potential's quench, last relaxed in r²SCAN+rVV10 by our DFT code.", "cubic_cell_side_angstrom": 10.664, "positions_angstrom": {"Hf": [[9.46, 10.53, 2.52], [9.82, 6.78, 6.28], [2.28, 10.5, 1.48], [9.49, 5.23, 9.21], [1.95, 6.02, 3.72]], "O": [[6.96, 1.52, 9.28], [7.55, 10.51, 6.7], [5.56, 6.54, 1.39], [0.52, 9.91, 1.84], [5.67, 3.08, 3.3], [1.73, 3.68, 0.38], [8.07, 9.58, 9.24], [4.17, 0.92, 0.32], [5.07, 0.02, 3.51], [2.4, 4.05, 5.98], [6.73, 4.31, 1.22], [7.52, 4.67, 9.09], [8.62, 3.95, 3.47], [5.8, 7.65, 6.69], [9.89, 4.54, 0.82], [10.48, 0.2, 7.46], [3.45, 8.94, 2.23], [9.98, 1.0, 9.81], [5.21, 6.81, 9.49], [2.38, 9.94, 4.54], [2.5, 1.46, 2.73], [10.57, 6.63, 10.17], [8.19, 5.3, 5.83], [2.49, 10.01, 7.49], [6.33, 2.98, 6.08], [0.15, 9.07, 9.63], [10.58, 5.29, 7.5], [5.0, 4.82, 7.21], [1.58, 1.49, 5.91], [3.13, 6.95, 7.46], [4.63, 10.0, 5.92], [2.81, 6.49, 10.11], [8.06, 6.69, 3.12], [4.1, 3.34, 1.24], [0.42, 8.27, 6.32], [10.18, 0.03, 4.31], [7.93, 6.72, 0.08], [8.8, 8.93, 1.13], [3.19, 7.37, 4.54], [5.78, 9.01, 0.72], [0.03, 6.16, 4.56], [0.65, 6.67, 2.19], [5.03, 4.23, 9.69], [3.08, 6.14, 1.91], [0.84, 4.19, 3.14], [2.54, 4.27, 8.68], [7.77, 9.71, 3.29], [5.54, 5.4, 4.27], [7.78, 1.63, 4.17], [1.65, 1.21, 0.08], [2.77, 9.33, 10.44], [4.55, 2.06, 8.18], [8.39, 2.64, 7.45], [3.88, 2.08, 5.05], [8.83, 7.21, 8.32], [9.37, 1.75, 1.76], [10.44, 3.47, 9.14], [10.45, 3.18, 5.6], [5.35, 9.62, 8.7], [8.27, 7.98, 5.8], [2.04, 1.84, 8.34], [6.54, 1.16, 1.41], [5.8, 8.16, 3.85], [3.27, 4.34, 3.74]], "Sc": [[4.6, 1.64, 2.39], [6.83, 6.74, 5.07], [6.77, 10.65, 4.76], [7.36, 8.63, 7.48]], "Ta": [[9.26, 8.24, 10.04], [4.0, 9.1, 4.11], [6.45, 5.57, 10.47], [3.82, 5.63, 8.52]], "Zr": [[8.44, 3.31, 5.45], [3.95, 7.84, 0.53], [3.43, 1.08, 6.74], [3.33, 2.73, 10.09], [4.21, 8.67, 7.43], [7.06, 8.16, 2.16], [9.68, 5.49, 2.82], [5.89, 0.12, 10.34], [8.66, 0.79, 8.21], [4.64, 3.96, 5.37], [1.18, 0.01, 9.06], [7.5, 2.65, 2.37], [0.97, 3.4, 7.27], [4.82, 4.83, 2.39], [1.83, 2.77, 4.25], [10.64, 2.55, 0.29], [0.71, 10.11, 5.73], [1.37, 5.65, 0.6], [6.34, 3.15, 8.09]]}}, "density": {"method": "The volume that VASP's r²SCAN+rVV10 gave after the learned potential's quench.", "known_error": "It was 4% from the measured density (root mean square) in 45 oxide glasses and dense films.", "g_per_cm3": 6.23}, "thermal_conductivity": {"method": "Calculated by the harmonic theory of Allen and Feldman, in r²SCAN+rVV10 without spin, by our plane-wave PAW DFT code. That relaxed the cell's atoms again at its volume, to 0.003 eV/Å, and found its force constants by perturbation theory, at 500 eV and Γ. They were interpolated to 4×4×4 wavevectors, with the long-ranged forces of the Born charges. A mode's diffusivity sums its couplings to the others by the heat flux, and we gave that sum's delta function a Gaussian's standard deviation of 1.2 meV, which is four spacings of the lower half of the modes. The modes have Bose–Einstein statistics, and the structure is frozen at every temperature. Anharmonicity, the long free paths of sound waves, any electrons' heat and a film's interfaces are left out.", "known_error": "It usually reads low, and it failed its check on films. For about 55 bulk oxide glasses at room temperature, it gave a median 0.8 of the measured value, and 0.65 to 1.1 for eight in ten. About a quarter of those were measured as diffusivities, which we multiplied by our own heat capacities. For 19 oxide and nitride films the median was 0.8 too, but that range was 0.5 to 1.6, and it predicted the changes between one laboratory's films no better than assuming none. In–Zn and In–Ga–Zn oxides read 0.45 to 0.75, and no oxide of Hf or Zr could be checked. Other temperatures are nearly unchecked, and the cold values can be much lower still, as Si₃N₄'s was at 100 K.", "at_300_k_w_per_m_k": 0.955, "along_x_y_and_z_at_300_k_w_per_m_k": [0.928, 0.936, 1.0], "by_temperature_w_per_m_k": {"100 K": 0.467, "150 K": 0.657, "200 K": 0.793, "250 K": 0.888, "300 K": 0.955, "400 K": 1.04, "500 K": 1.08, "600 K": 1.11}}, "dielectric_response": {"method": "Perturbation theory in r²SCAN+rVV10 by our DFT code, on a shifted 2×2×2 mesh, with the ions' part from the harmonic modes at Γ. One soft mode can dominate that part in a cell.", "known_error": "These weren't themselves checked against measurements. In 356 oxide cells both constants were a median 2% above those of a method in VASP, whose static constant erred by about 25% against measured oxides. That one was 1.6 to 1.8 times too high for five of nine films with much La or Zr, and only 0.4 to 0.6 of the four highest measured constants, those of Nb₂O₅, SrTa₂O₆, LaLuO₃ and a bismuth borate.", "electronic_dielectric_constant": 4.58, "static_dielectric_constant": 24.0, "mean_born_charges_e": {"Hf": 4.99, "O": -2.59, "Sc": 3.86, "Ta": 6.24, "Zr": 5.28}}, "run_times": ["r²SCAN+rVV10 relaxation, perturbation theory with a field and Allen–Feldman sums in our DFT code (96 atoms): 533 s on 16 vCPUs (AMD EPYC)."]}